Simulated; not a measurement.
{"formula": "Mn6RhPt", "space_group": "P4/mmm", "property": "Bader charges", "method": {"name": "r²SCAN, with Bader's analysis of the density", "program": "our DFT code", "known_error": "In our tests on over 100 crystals, our DFT code's and VASP's mean charges of an element differed by 0.01 e in the median, and by about 0.3 e at most, in perchlorates, where our DFT code's match a calculation with all the electrons."}, "notes": ["Sites are numbered by element in the order of the structure's list, and are given only where an element's atoms differ by 0.05 e or more.", "A Bader charge is not an oxidation state: in a salt it's usually smaller, and in an alloy it also counts how the atoms share the space.", "Our own script averages the atoms' charges, and gives any maximum of the density on a bond between two like atoms of a non-metal or metalloid to those atoms.", "Electrons between the atoms, as in an electride, count as an atom's unless the density has a maximum there.", "The values leave out spin–orbit coupling.", "The remaining notes are on the crystal's structure and ground state.", "r²SCAN can give a metal moments that are too large, or that the real one lacks, and can choose the wrong order.", "r²SCAN's large moments on Mn made several metals' volumes over 5% too large in our tests."], "caution": "The crystal's structure or ground state is in some doubt; see the notes after the results.", "values": {"mean_charges_e": {"Mn": 0.46, "Rh": -1.19, "Pt": -1.59}, "charges_of_unlike_sites_e": {"Mn1": 0.4, "Mn2": 0.54, "Mn3": 0.46}, "mean_basin_volumes_Å3": {"Mn": 12.1, "Rh": 19.1, "Pt": 21.6}}, "structure": {"cell": {"a": 3.842, "c": 7.692}, "sites": [["Mn", "1a", 0, 0, 0], ["Mn", "1b", 0, 0, 0.5], ["Mn", "4i", 0, 0.5, 0.2472], ["Rh", "1c", 0.5, 0.5, 0], ["Pt", "1d", 0.5, 0.5, 0.5]], "relaxed_in": "r²SCAN", "starting_structure": "a calculated one from the Materials Project"}, "ground_state": {"method": "r²SCAN", "program": "our DFT code", "energy_above_hull_meV_per_atom": 14, "magnetic_order": "ferrimagnetic"}, "notes_on_the_results": {"notes": ["The remaining notes are on the crystal's structure and ground state.", "A non-collinear magnetic order, of which none was calculated, is likely to be lower.", "In its magnetic order, a distortion strains the crystal by up to 0.3%, which is averaged out in the structure that is given."]}, "run_times": {"this_property": ["Our DFT code, r²SCAN single point with Bader charges (8 atoms, 800 k-points, spin-polarised): 42 s on 16 vCPUs (Intel Xeon)."]}}